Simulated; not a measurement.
{"material": "amorphous SiO₂/largely crystalline HfO₂ with an oxide layer of 75% Ga and 25% Pr", "family": "dipole layers between amorphous silica and largely crystalline hafnia", "design": {"dopant": "Ga", "codopant": "Pr", "share": 25}, "added_cations_1e14_per_cm2": {"Ga": 5.44, "Pr": 1.81}, "method": "Learned potentials made this structure. NEP89 quenched the two films, and PET-MAD relaxed them, and then, with every mass set to 25 u, melted the middle of the stack at 5000 K, held it at 3200 K for 4.5 ps, cooled it to 1400 K in 9 ps and then to 100 K, and relaxed it. r²SCAN in our DFT code at 500 eV (PAW, Γ point, dipole correction) then relaxed it for up to 12 steps, towards 0.12 eV/Å. Atoms tagged 0 stayed where the potentials put them, and those tagged 2 moved as one body. The undoped stacks' and crystalline oxides' values were calculated beforehand in our DFT code, with the same PAW files. A threshold shift is the vacuum step of a blank, which is the same stack with a layer of HfO₂, less this stack's. The learned potential is poor for open 4f shells, so it melted La in place of Pr, and only the DFT relaxation tells the two apart. There Pr is trivalent, with its 4f electrons held in the core, so their levels are left out of the gap.", "check_against_measurements": "This method missed its check: for six elements, differences between mean shifts were 0.32 V off, where 0.25 was allowed and predicting no change gives 0.44. That supports a large change's direction, and not its size. The other quantities are unchecked. No measured shift was compared for Ga. No measured shift was compared for Pr.", "limits": "There is no silicon channel, gate metal or fixed charge, and the layer was put at the interface by hand. The potentials have no explicit long-range electrostatics. PET-MAD's energies favour large dipoles more than r²SCAN's do, so it probably exaggerates differences between layers. The slab's free faces can set its gap. The melt's height is fixed by an assumed volume for each oxide, which the added thickness mostly repeats.", "note": "This is one small glass. Its step scatters from glass to glass by 0.6 to 1.2 V, depending on the layer, so only the mean of many is a prediction. A state's shares are as our DFT code divides it among the atoms, and another division would give other shares.", "caution": "Some of these results are doubtful; see the notes after them.", "zero_of_the_shifts": "The blank only adds HfO₂ to HfO₂, which should shift nothing, yet its vacuum step lies 0.26 ± 0.05 V from that of the stack with no layer, for an unknown cause. So the zero of these shifts is unsure by about that much, and those from the blank were mostly more negative than the measured ones. This layer's mean shift is negative from the blank and positive from the stack with no layer, so the calculation doesn't show which way it moves a threshold.", "threshold_shift_of_all_cells_V": {"mean": -0.034, "standard_error": 0.068, "cells": 127, "mean_from_the_stack_with_no_layer": 0.227}, "r2SCAN": {"vacuum_step_hafnia_less_silica_eV": -1.859, "slab_gap_eV": 4.01, "highest_filled_state_shares": {"Si": 0.03, "O": 0.95, "Hf": 0.0, "Ga": 0.01, "Pr": 0.0}, "lowest_empty_state_shares": {"Si": 0.0, "O": 0.43, "Hf": 0.56, "Ga": 0.01, "Pr": 0.0}, "threshold_shift_V": -0.163, "largest_force_left_eV_per_angstrom": 0.323, "dopants": {"Ga": {"effective_coordination_number": 4.38, "oxygen_bond_angstrom": 1.877, "share_of_its_oxygens_on_Si": 0.38, "share_of_its_oxygens_on_Hf": 0.52}, "Pr": {"effective_coordination_number": 5.62, "oxygen_bond_angstrom": 2.445, "share_of_its_oxygens_on_Si": 0.46, "share_of_its_oxygens_on_Hf": 0.62}}, "Si_O_Si_bridges": 41, "oxygens_on_one_Si": 14, "O_O_bonds": 0}, "structure_from_the_learned_potentials": {"cell_angstrom": [10.5, 10.5, 29.0], "elements": "Si O Si O Si O Si Si O O O Si O Si O O O Si O O O O Si O Si O O O O Si O O O O O O Si Si Si Si Si O O O O O Si O O O O O O O O O Si O O O Si Si O O O Si O Si O O Si Si O O Hf Hf O O Hf O Hf O O O O Hf Hf O Hf O Hf O O Hf O O O O O Hf O Hf O O O O Hf O O O O Hf O O Hf O O Hf Hf O O Hf O Hf Hf O Hf O O O Hf O O O Hf O O O O O O Hf Hf O O Ga Ga Ga Ga Pr Ga O O O O O O Ga O Pr O O O O", "tags": "01010000111111011111110110011001001011101000011110000010000101001101001012122112212112211222111221112121111122121111221112221212122122122212122211111111111111111111", "positions_angstrom": [[3.743, 9.258, 7.393], [4.917, 3.726, 11.073], [0.996, 9.025, 6.552], [5.337, 2.066, 13.059], [5.669, 6.847, 7.559], [3.729, 0.395, 7.607], [1.188, 6.043, 6.232], [9.689, 3.949, 6.001], [8.701, 9.136, 12.981], [2.201, 7.295, 13.082], [9.296, 1.719, 13.213], [8.736, 1.14, 9.477], [1.542, 7.448, 10.335], [1.348, 3.994, 10.866], [6.398, 7.084, 8.984], [6.831, 10.352, 11.509], [5.115, 0.602, 17.164], [7.791, 5.177, 12.486], [0.15, 4.641, 10.056], [9.099, 10.338, 10.382], [4.468, 8.264, 14.663], [3.52, 1.473, 10.813], [3.985, 4.706, 6.354], [9.047, 4.166, 12.487], [5.148, 3.573, 12.677], [5.349, 4.508, 5.428], [6.988, 3.467, 7.262], [8.839, 2.381, 10.535], [4.131, 9.908, 12.302], [10.188, 5.199, 8.666], [9.614, 4.097, 7.628], [2.215, 0.893, 13.115], [8.946, 6.193, 8.951], [3.477, 3.138, 6.592], [0.68, 2.806, 11.706], [4.702, 2.614, 8.674], [4.66, 2.102, 16.595], [8.166, 9.488, 11.453], [3.981, 2.835, 10.105], [4.295, 1.884, 7.289], [9.541, 2.678, 11.973], [2.595, 9.152, 6.244], [4.532, 5.652, 7.604], [8.241, 4.316, 5.295], [0.747, 9.041, 8.162], [2.581, 3.667, 9.91], [1.289, 6.871, 11.808], [8.036, 8.078, 10.682], [1.747, 5.221, 11.926], [8.18, 1.117, 6.257], [0.695, 7.567, 5.885], [9.844, 1.242, 8.267], [0.072, 10.287, 6.063], [0.232, 5.026, 5.415], [1.889, 9.975, 10.691], [2.716, 5.594, 5.828], [6.854, 4.629, 6.11], [5.634, 1.477, 6.477], [7.288, 1.22, 8.668], [4.514, 8.483, 17.514], [9.772, 1.103, 6.615], [2.202, 1.558, 14.612], [5.046, 8.304, 7.056], [3.22, 8.6, 8.786], [7.399, 5.611, 10.991], [7.719, 6.748, 9.872], [6.85, 6.189, 6.62], [1.777, 8.838, 9.495], [0.929, 5.877, 7.843], [10.278, 2.436, 5.817], [2.914, 0.278, 11.737], [7.044, 1.832, 7.172], [1.551, 1.838, 19.395], [3.041, 3.021, 21.692], [3.278, 3.022, 19.522], [1.792, 6.513, 23.278], [5.895, 4.767, 23.702], [4.412, 4.665, 20.046], [1.27, 10.374, 19.745], [0.645, 4.764, 23.705], [1.792, 3.015, 23.278], [6.904, 9.972, 18.824], [8.29, 3.014, 21.692], [6.88, 5.438, 19.525], [5.988, 3.036, 16.466], [9.704, 8.263, 22.174], [7.042, 3.015, 23.279], [1.594, 3.099, 14.55], [10.386, 3.172, 19.175], [0.648, 8.264, 23.698], [4.454, 8.267, 22.174], [5.569, 10.017, 21.889], [8.974, 0.186, 15.912], [2.134, 4.964, 14.087], [0.239, 3.87, 17.313], [0.647, 1.266, 23.701], [8.289, 6.518, 21.692], [4.414, 1.294, 20.029], [5.652, 5.758, 17.274], [2.48, 8.181, 17.917], [3.088, 4.769, 23.65], [5.092, 6.355, 19.13], [0.318, 6.512, 21.889], [1.689, 4.306, 19.652], [1.568, 8.323, 19.862], [8.552, 6.133, 17.828], [4.902, 10.064, 19.062], [3.097, 6.459, 18.745], [0.32, 3.016, 21.888], [3.039, 10.014, 21.69], [3.683, 2.861, 17.626], [9.705, 4.763, 22.175], [3.047, 6.092, 15.417], [9.208, 8.118, 20.026], [5.459, 9.437, 15.879], [6.968, 8.233, 15.737], [8.339, 1.269, 23.65], [1.791, 10.014, 23.275], [10.102, 5.642, 16.666], [9.784, 1.058, 20.057], [0.757, 6.746, 17.945], [9.705, 1.266, 22.174], [5.897, 1.265, 23.704], [7.041, 6.516, 23.277], [8.704, 9.94, 19.416], [3.089, 8.265, 23.649], [1.348, 6.248, 19.846], [3.089, 1.267, 23.643], [4.833, 8.249, 20.05], [8.336, 4.766, 23.647], [4.454, 4.767, 22.175], [9.887, 5.079, 20.04], [8.34, 8.266, 23.65], [8.289, 10.017, 21.693], [7.254, 4.341, 17.606], [5.568, 3.016, 21.89], [3.04, 6.516, 21.692], [5.898, 8.268, 23.701], [3.702, 1.63, 15.301], [0.316, 10.014, 21.888], [2.835, 10.093, 18.558], [4.457, 1.265, 22.173], [7.043, 10.016, 23.279], [5.568, 6.518, 21.887], [10.253, 6.999, 12.137], [8.139, 9.483, 14.746], [8.464, 6.352, 19.696], [9.603, 7.211, 13.798], [0.136, 9.77, 16.171], [9.518, 2.386, 15.353], [2.717, 7.821, 14.748], [8.503, 3.034, 18.457], [1.066, 0.826, 15.534], [4.007, 4.382, 13.525], [6.458, 10.451, 14.437], [10.478, 9.886, 18.17], [0.276, 5.775, 14.72], [5.667, 0.308, 12.778], [1.818, 8.733, 16.059], [5.721, 6.138, 15.032], [7.954, 6.362, 13.594], [8.397, 4.491, 15.957], [9.709, 8.288, 15.286], [6.459, 4.464, 13.129]]}, "structure_after_r2SCAN": {"cell_angstrom": [10.5, 10.5, 29.0], "elements": "Si O Si O Si O Si Si O O O Si O Si O O O Si O O O O Si O Si O O O O Si O O O O O O Si Si Si Si Si O O O O O Si O O O O O O O O O Si O O O Si Si O O O Si O Si O O Si Si O O Hf Hf O O Hf O Hf O O O O Hf Hf O Hf O Hf O O Hf O O O O O Hf O Hf O O O O Hf O O O O Hf O O Hf O O Hf Hf O O Hf O Hf Hf O Hf O O O Hf O O O Hf O O O O O O Hf Hf O O Ga Ga Ga Ga Pr Ga O O O O O O Ga O Pr O O O O", "tags": "01010000111111011111110110011001001011101000011110000010000101001101001012122112212112211222111221112121111122121111221112221212122122122212122211111111111111111111", "positions_angstrom": [[3.743, 9.258, 7.393], [4.918, 3.576, 11.046], [0.996, 9.025, 6.552], [5.394, 1.874, 13.03], [5.669, 6.847, 7.559], [3.729, 0.395, 7.607], [1.188, 6.043, 6.232], [9.689, 3.949, 6.001], [8.68, 8.98, 12.94], [1.717, 7.829, 12.848], [9.372, 1.576, 13.141], [8.746, 1.09, 9.463], [1.413, 7.385, 10.201], [1.379, 4.081, 10.882], [6.398, 7.084, 8.984], [6.853, 10.291, 11.453], [4.949, 0.199, 17.05], [7.631, 5.044, 12.411], [0.152, 4.605, 10.044], [9.085, 10.241, 10.316], [4.24, 8.007, 14.366], [3.424, 1.406, 10.756], [3.985, 4.706, 6.354], [8.868, 4.035, 12.464], [5.072, 3.352, 12.64], [5.349, 4.508, 5.428], [6.988, 3.467, 7.262], [8.989, 2.305, 10.518], [4.091, 9.786, 12.117], [10.188, 5.199, 8.666], [9.614, 4.097, 7.628], [2.078, 0.68, 12.983], [8.946, 6.193, 8.951], [3.477, 3.138, 6.592], [0.728, 3.018, 11.916], [4.702, 2.614, 8.674], [4.504, 1.657, 16.404], [8.164, 9.407, 11.397], [3.934, 2.762, 10.08], [4.295, 1.884, 7.289], [9.569, 2.642, 11.993], [2.595, 9.152, 6.244], [4.532, 5.652, 7.604], [8.241, 4.316, 5.295], [0.747, 9.041, 8.162], [2.57, 3.653, 9.921], [1.122, 6.895, 11.695], [8.01, 7.978, 10.698], [1.838, 5.341, 11.898], [8.18, 1.117, 6.257], [0.695, 7.567, 5.885], [9.844, 1.242, 8.267], [0.072, 10.287, 6.063], [0.232, 5.026, 5.415], [1.796, 9.921, 10.608], [2.716, 5.594, 5.828], [6.854, 4.629, 6.11], [5.634, 1.477, 6.477], [7.288, 1.22, 8.668], [4.313, 8.042, 17.231], [9.772, 1.103, 6.615], [2.053, 1.158, 14.533], [5.046, 8.304, 7.056], [3.22, 8.6, 8.786], [7.303, 5.485, 10.902], [7.693, 6.671, 9.861], [6.85, 6.189, 6.62], [1.75, 8.786, 9.445], [0.929, 5.877, 7.843], [10.278, 2.436, 5.817], [2.845, 0.154, 11.632], [7.044, 1.832, 7.172], [1.312, 1.355, 19.032], [2.784, 2.506, 21.395], [3.025, 2.534, 19.231], [1.535, 5.998, 22.982], [5.638, 4.253, 23.405], [4.181, 4.149, 19.762], [1.079, 9.888, 19.501], [0.389, 4.249, 23.408], [1.536, 2.501, 22.982], [6.695, 9.447, 18.606], [8.034, 2.5, 21.396], [6.649, 4.896, 19.229], [5.83, 2.559, 16.24], [9.447, 7.749, 21.877], [6.786, 2.501, 22.982], [1.508, 2.699, 14.674], [10.17, 2.718, 18.864], [0.391, 7.749, 23.402], [4.198, 7.753, 21.877], [5.313, 9.502, 21.592], [8.81, -0.211, 15.866], [1.921, 4.501, 13.966], [0.024, 3.541, 17.048], [0.391, 0.751, 23.404], [8.033, 6.004, 21.395], [4.165, 0.814, 19.766], [5.411, 5.264, 16.992], [2.29, 7.711, 17.661], [2.832, 4.254, 23.354], [4.848, 5.83, 18.842], [0.061, 5.997, 21.592], [1.46, 3.83, 19.406], [1.387, 7.832, 19.606], [8.288, 5.744, 17.554], [4.7, 9.573, 18.854], [2.869, 5.952, 18.445], [0.063, 2.501, 21.591], [2.782, 9.5, 21.394], [3.473, 2.457, 17.336], [9.448, 4.249, 21.878], [2.876, 5.843, 15.045], [9.001, 7.609, 19.746], [5.166, 9.148, 15.648], [6.693, 7.936, 15.592], [8.083, 0.754, 23.353], [1.534, 9.499, 22.979], [9.836, 5.322, 16.346], [9.549, 0.567, 19.778], [0.528, 6.31, 17.673], [9.448, 0.752, 21.878], [5.64, 0.751, 23.407], [6.784, 6.002, 22.98], [8.504, 9.439, 19.126], [2.833, 7.751, 23.352], [1.098, 5.778, 19.542], [2.832, 0.753, 23.347], [4.575, 7.722, 19.765], [8.079, 4.252, 23.35], [4.198, 4.252, 21.878], [9.618, 4.581, 19.739], [8.083, 7.752, 23.354], [8.032, 9.503, 21.396], [7.051, 3.892, 17.296], [5.312, 2.502, 21.593], [2.783, 6.002, 21.395], [5.641, 7.754, 23.404], [3.597, 1.039, 15.129], [0.059, 9.5, 21.592], [2.645, 9.614, 18.328], [4.2, 0.751, 21.876], [6.786, 9.501, 22.983], [5.312, 6.003, 21.59], [10.062, 6.656, 11.914], [7.92, 9.151, 14.706], [8.203, 5.867, 19.414], [9.399, 7.138, 13.51], [-0.03, 9.333, 15.997], [9.41, 1.987, 15.349], [2.478, 7.571, 14.436], [8.335, 2.516, 18.043], [0.904, 0.385, 15.388], [3.823, 3.999, 13.442], [6.327, 10.156, 14.32], [10.322, 9.362, 17.951], [0.176, 5.412, 14.48], [5.608, 0.129, 12.668], [1.615, 8.324, 15.864], [5.462, 5.945, 14.826], [7.763, 6.26, 13.477], [8.213, 4.094, 15.675], [9.492, 7.847, 15.198], [6.288, 4.371, 13.079]]}, "notes_on_the_results": {"known_limit": "Where our DFT code holds a lanthanide's 4f shell in the core, it uses pslibrary's PAW files with an added f projector. That projector was set by agreement with VASP, so a repeat in VASP isn't wholly independent. "}, "run_times": ["melt and quench of 2 cells with the learned potential PET-MAD, 64 runs (164 atoms): 2,189 to 5,315 s each on 4 vCPUs (AMD EPYC, Intel Xeon).", "r²SCAN relaxation in our DFT code, 127 runs (164 atoms): 112 to 1,288 s each on 16 vCPUs (AMD EPYC, Intel Xeon).", "HSE06 single point in our DFT code, 4 runs (164 atoms): 423 to 804 s each on 16 vCPUs (AMD EPYC, Intel Xeon).", "r²SCAN relaxation in our DFT code (164 atoms): 599 s on 16 vCPUs (AMD EPYC)."]}